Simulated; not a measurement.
{"material": "amorphous Si₆₁La₃₉ oxynitride with 30% N", "family": "silicate glasses and oxynitrides", "design": {"base": "Si", "second": "La", "second_percent": 39, "third": null, "third_percent": 0, "fourth": null, "fourth_percent": 0, "nitrogen": 30}, "nominal_atomic_percent": {"La": 15.18, "N": 18.32, "O": 42.76, "Si": 23.74}, "method": "One cell of this glass, which learned potentials quenched from the melt and DFT then relaxed. One cell's values scatter about the glass's. Springs kept the hot anions from pairing. So fast a quench leaves more disorder than a real glass has, and the composition may really crystallise or unmix. VASP then calculated the cells in r²SCAN+rVV10 at one k-point, without spin. A cell counts as relaxed if no force is over 0.15 eV/Å. A learned potential proposes how the ions follow a strain or a field, and directions in which it slides are pinned. That can leave one cell's modulus a fifth too high. The moduli are Voigt's averages, an upper bound. Neighbours are counted within 1.32 times the cation's usual distance to its three nearest anions, and their means are over the cations. The mean bond length averages each kind of bond's median. The formation energy is from the elements' crystals and molecules, whose runs had their own cutoff and k-meshes, with no correction. The electrons' responses are plain r²SCAN's. The spectrum is of independent electrons on a finer mesh, with the empty bands raised by HSE06's shift. Tauc's line is fitted where α is 30,000 to 200,000 per cm, and no gap is given where it ends well below the cells' lowest transitions. The index is at 633 nm, from ε∞ in a finite field, with that spectrum's dispersion.", "check_against_measurements": {"summary": "Against measurements on dense films and bulk glasses of oxides and oxynitrides, this method's mean error, and its root-mean-square error in a change, were: density 1% low and 5% (45 cases); Young's modulus 18% low and 21% (29 cases); index 1% high and 3% (34 cases); dielectric constant κ 3% low and 37% (76 cases); Tauc gap 13% low and 23% (31 cases, and 1 with no value). Over amorphous materials of all sorts, they were 1% high and 2% for 50 bond lengths, and 1% high and 13% for 53 coordination numbers. No formation energy or thermal conductivity was compared.", "properties": {"density": {"bar": "met", "least_change_taken_as_resolved": "12%"}, "Young's modulus": {"bar": "missed, with an error in a change of 21% (23% among films), against a bar of 11% and 64% for predicting no change", "least_change_taken_as_resolved": "26%"}, "refractive index": {"bar": "missed, with an error in a change of 4.1% among films, against a bar of 3.5% and 19% for predicting no change", "least_change_taken_as_resolved": "7%"}, "dielectric constant κ": {"bar": "missed, with an error in a change of 37% (45% among films), against a bar of 15% and 90% for predicting no change", "least_change_taken_as_resolved": "45%"}, "Tauc gap": {"bar": "missed, with an error in a change of 23%, against a bar of 9% and 39% for predicting no change", "least_change_taken_as_resolved": "26%"}, "mean bond length": {"bar": "missed, with an error in a change of 2.7% among films, against a bar of 2% and 22% for predicting no change", "least_change_taken_as_resolved": "4%"}, "mean coordination number": {"bar": "missed, with an error in a change of 13% (15% among films), against a bar of 10% and 69% for predicting no change", "least_change_taken_as_resolved": "17%"}}}, "atoms_in_the_cell": {"La": 16, "N": 18, "O": 43, "Si": 23}, "density_g_per_cm3": 4.471, "youngs_modulus_gpa": 90.726, "mean_coordination": 5.308, "mean_bond_length_angstrom": 2.153, "formation_energy_ev_per_atom": -2.756, "static_dielectric_constant": 14.296, "refractive_index": 1.908, "tauc_gap_ev": 4.628, "bulk_modulus_gpa": 69.571, "shear_modulus_gpa": 35.367, "electronic_dielectric_constant": 3.546, "hse06_gap_between_levels_at_gamma_ev": 3.903, "failures": [], "structure_from_the_learned_potential": {"cubic_cell_side_angstrom": 11.222, "positions_angstrom": {"La": [[11.05, 3.781, 9.497], [10.835, 6.762, 5.596], [8.941, 0.824, 9.155], [7.302, 8.147, 4.132], [0.665, 0.107, 5.933], [11.208, 8.06, 9.281], [4.435, 2.751, 4.781], [3.756, 3.768, 10.742], [5.37, 0.183, 7.861], [6.433, 3.908, 8.259], [2.595, 5.395, 7.387], [5.225, 8.962, 1.114], [8.495, 4.336, 3.696], [5.14, 7.472, 8.8], [8.204, 0.399, 2.615], [2.165, 1.129, 2.15]], "N": [[4.965, 7.399, 3.064], [2.744, 3.025, 6.513], [1.271, 4.792, 4.964], [1.847, 5.389, 10.811], [0.513, 10.582, 1.01], [3.362, 10.231, 1.284], [2.508, 7.087, 4.6], [10.92, 4.125, 0.678], [1.669, 8.025, 0.262], [1.439, 5.868, 2.295], [0.07, 2.689, 6.513], [3.433, 9.419, 4.422], [0.976, 8.641, 2.813], [7.797, 7.642, 1.275], [6.496, 5.561, 4.303], [3.82, 4.815, 3.534], [1.75, 10.418, 10.121], [9.467, 9.43, 2.54]], "O": [[0.142, 11.196, 3.553], [11.191, 1.351, 10.099], [9.05, 3.196, 7.932], [5.947, 10.074, 3.38], [9.84, 11.081, 6.988], [7.896, 0.028, 5.248], [4.573, 1.64, 0.107], [7.493, 10.424, 7.728], [2.069, 3.157, 9.067], [6.348, 3.454, 10.981], [2.562, 0.64, 7.883], [8.29, 4.521, 1.248], [0.285, 6.197, 7.691], [2.571, 7.262, 9.003], [6.604, 8.467, 10.244], [4.872, 4.662, 6.306], [9.307, 2.419, 2.189], [4.539, 5.188, 8.938], [5.026, 7.368, 5.763], [8.72, 8.796, 5.898], [7.047, 0.823, 0.784], [5.774, 5.115, 1.647], [9.106, 7.411, 9.914], [6.662, 1.407, 9.52], [4.184, 7.138, 11.022], [9.503, 4.786, 5.775], [6.569, 2.102, 6.608], [1.231, 9.666, 7.697], [6.85, 2.089, 3.952], [4.073, 0.813, 3.376], [6.801, 6.095, 7.15], [0.672, 8.995, 5.327], [8.886, 2.408, 5.36], [4.44, 2.366, 8.48], [9.225, 6.836, 3.449], [7.025, 5.898, 10.523], [2.212, 3.358, 1.31], [10.578, 7.255, 1.176], [10.19, 10.202, 9.974], [1.758, 2.072, 4.357], [4.994, 0.08, 5.604], [9.036, 2.795, 10.638], [3.906, 9.695, 8.551]], "Si": [[2.284, 5.523, 3.795], [2.895, 2.272, 7.982], [7.455, 1.617, 5.374], [11.086, 9.975, 2.523], [2.045, 9.734, 0.462], [9.293, 7.78, 2.033], [4.611, 10.713, 4.141], [2.629, 6.884, 10.599], [2.397, 10.307, 8.576], [7.778, 7.454, 10.804], [9.756, 3.312, 6.469], [5.852, 5.859, 5.869], [1.239, 4.657, 1.041], [1.346, 3.176, 5.498], [9.483, 3.343, 0.859], [0.213, 11.059, 10.582], [6.135, 1.719, 11.036], [5.189, 5.698, 3.09], [0.914, 7.372, 1.678], [1.836, 8.665, 4.277], [6.886, 4.823, 0.508], [4.07, 7.803, 4.434], [8.529, 10.275, 6.497]]}}, "structure_relaxed_by_dft": {"cubic_cell_side_angstrom": 11.226, "positions_angstrom": {"La": [[11.057, 3.773, 9.477], [10.836, 6.761, 5.586], [8.931, 0.813, 9.16], [7.303, 8.147, 4.119], [0.656, 0.103, 5.952], [11.218, 8.055, 9.295], [4.432, 2.744, 4.774], [3.75, 3.784, 10.739], [5.358, 0.217, 7.856], [6.446, 3.918, 8.279], [2.604, 5.409, 7.361], [5.218, 8.947, 1.12], [8.489, 4.324, 3.694], [5.155, 7.466, 8.82], [8.186, 0.391, 2.621], [2.165, 1.131, 2.141]], "N": [[4.984, 7.394, 3.081], [2.756, 3.037, 6.507], [1.271, 4.805, 4.975], [1.831, 5.391, 10.809], [0.523, 10.584, 1.015], [3.372, 10.209, 1.299], [2.511, 7.091, 4.584], [10.917, 4.118, 0.656], [1.671, 8.022, 0.262], [1.421, 5.859, 2.295], [0.088, 2.693, 6.53], [3.44, 9.426, 4.419], [0.969, 8.636, 2.818], [7.802, 7.637, 1.279], [6.499, 5.549, 4.316], [3.823, 4.818, 3.541], [1.761, 10.423, 10.132], [9.469, 9.443, 2.55]], "O": [[0.187, 11.181, 3.572], [11.197, 1.35, 10.099], [9.057, 3.199, 7.934], [5.949, 10.078, 3.389], [9.826, 11.09, 6.986], [7.872, 0.031, 5.247], [4.557, 1.663, 0.109], [7.467, 10.428, 7.729], [2.065, 3.16, 9.061], [6.342, 3.458, 10.985], [2.587, 0.648, 7.894], [8.296, 4.51, 1.243], [0.287, 6.223, 7.689], [2.587, 7.265, 9.008], [6.61, 8.474, 10.255], [4.879, 4.663, 6.322], [9.31, 2.404, 2.179], [4.534, 5.2, 8.945], [5.022, 7.364, 5.781], [8.699, 8.803, 5.891], [7.038, 0.827, 0.784], [5.787, 5.114, 1.659], [9.112, 7.398, 9.916], [6.656, 1.403, 9.526], [4.187, 7.113, 11.049], [9.53, 4.772, 5.754], [6.576, 2.117, 6.621], [1.237, 9.688, 7.706], [6.848, 2.122, 3.956], [4.066, 0.813, 3.359], [6.813, 6.1, 7.165], [0.683, 9.0, 5.342], [8.901, 2.399, 5.359], [4.453, 2.388, 8.488], [9.236, 6.834, 3.451], [7.025, 5.899, 10.527], [2.208, 3.359, 1.307], [10.581, 7.271, 1.169], [10.196, 10.208, 9.984], [1.766, 2.094, 4.343], [4.978, 0.124, 5.594], [9.026, 2.783, 10.628], [3.924, 9.702, 8.56]], "Si": [[2.284, 5.52, 3.793], [2.908, 2.288, 7.977], [7.455, 1.632, 5.378], [11.093, 9.976, 2.53], [2.052, 9.728, 0.468], [9.297, 7.791, 2.031], [4.605, 10.723, 4.14], [2.629, 6.879, 10.609], [2.414, 10.317, 8.587], [7.784, 7.455, 10.814], [9.772, 3.302, 6.467], [5.866, 5.855, 5.879], [1.224, 4.654, 1.032], [1.352, 3.184, 5.502], [9.484, 3.332, 0.845], [0.224, 11.062, 10.59], [6.124, 1.727, 11.04], [5.198, 5.694, 3.105], [0.913, 7.373, 1.679], [1.839, 8.673, 4.279], [6.888, 4.825, 0.512], [4.073, 7.806, 4.44], [8.506, 10.284, 6.496]]}}, "run_times": ["melt and quench on the learned potential PET-MAD-S 1.6 (with VASP's single points, to correct its pressure), 6 runs (98 to 103 atoms): 6,132 to 6,411 s each on 4 vCPUs (AMD EPYC).", "r²SCAN+rVV10 relaxation in VASP, 6 runs (98 to 103 atoms): 339 to 1,360 s each on 16 vCPUs (AMD EPYC, Intel Xeon).", "r²SCAN response to a field in VASP, 4 runs (98 to 103 atoms): 1,135 to 5,298 s each on 16 vCPUs (AMD EPYC, Intel Xeon).", "r²SCAN+rVV10 force constants in VASP, 4 runs (98 to 103 atoms): 741 to 1,573 s each on 16 vCPUs (AMD EPYC, Intel Xeon).", "r²SCAN+rVV10 elastic constants in VASP, 6 runs (98 to 103 atoms): 1,161 to 1,989 s each on 16 vCPUs (AMD EPYC, Intel Xeon).", "HSE06 levels in VASP, 4 runs (98 to 103 atoms): 291 to 412 s each on 16 vCPUs (AMD EPYC).", "r²SCAN optical spectrum in VASP, 4 runs (98 to 103 atoms): 842 to 1,816 s each on 16 vCPUs (AMD EPYC, Intel Xeon).", "r²SCAN response to a field in VASP (again, by damped steps, as the Born charges had missed their sum rule) (100 atoms): 5,578 s on 16 vCPUs (AMD EPYC)."]}